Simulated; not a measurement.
{"formula": "RuAl", "space_group": "Pm-3m", "property": "relaxed structure and ground state", "method": {"name": "r²SCAN+D4", "program": "dft", "in_general": "The crystal is relaxed with density functional theory in a plane-wave PAW code, using r²SCAN+D4, with spin. That is r²SCAN, a meta-GGA functional, with the D4 correction for dispersion forces. DFT starts from a learned potential's guess (PET-MAD or PET-OMat) where that lies near the starting structure, and from the starting structure too where the guess goes far. A few collinear magnetic orders are tried wherever a moment survives, and the relaxation keeps the starting symmetry unless such an order lowers it. All this is at 0 K, for perfectly ordered crystals, without zero-point energy, spin–orbit coupling or a Hubbard U. D4 adds an attraction between pairs of atoms, whose strength goes by their elements, their numbers of neighbours and their estimated charges, and a term for triples. For many elements the pairs' strength can change abruptly with the number of neighbours, which put steps of up to 40 meV per atom in the energies of their measured crystals as we scaled the cells. Such steps turned up with Be, Na, Mg, K, Ca, Cr, Mn, Fe, Co, Ni, Rb, Sr, Tc, Ru, Pd, In, Sn, Cs, Ba, Eu, Re, Os, Tl and Pb, though seldom with some of them. Smaller ones, of up to about 7 meV per atom, also turned up with some of the other elements, most often Mo and W."}, "notes": ["The dispersion term of r²SCAN+D4 can change abruptly with an atom's number of neighbours. As we scaled measured crystals' cells, this put steps of up to 19 meV per atom in the energies of some with Ru. We didn't check this crystal or its elements' references for such a step. One could make its cell and energy wrong."], "values": {"volume_Å3_per_atom": 13.16, "density_g_per_cm3": 8.08, "formation_energy_eV_per_atom": -0.724, "band_gap_eV": 0.0, "magnetic_order": "none"}, "structure": {"cell": {"a": 2.975}, "sites": [["Ru", "1a", 0, 0, 0], ["Al", "1b", 0.5, 0.5, 0.5]], "relaxed_in": "r²SCAN+D4", "starting_structure": "a measured one from the Crystallography Open Database", "before_relaxation": {"space_group": "Pm-3m", "cell": {"a": 2.992}, "sites": [["Ru", "1a", 0, 0, 0], ["Al", "1b", 0.5, 0.5, 0.5]]}}, "measured": ["Measured at an unlisted temperature: a = 2.992 Å (Acta Metallurgica 41, 863, 1993; COD 1527371). The relaxed volume is 1.7% smaller."], "notes_on_the_results": {"notes": ["Relaxed RuAl: space group Pm-3m, 2 atoms in the primitive cell, 13.16 Å³ per atom, 8.08 g/cm³", "Neighbours: Ru has 8 Al at 2.58 Å and 6 Ru at 2.97 Å. Al has 8 Ru at 2.58 Å and 6 Al at 2.97 Å.", "Formation energy: −0.724 eV per atom, from hcp Ru (space group P6_3/mmc) and fcc Al (space group Fm-3m).", "Magnetism: no moments. No lower state came from starting with parallel or opposed spins.", "Band gap (r²SCAN+D4): none, so it is a metal. The density of states at the Fermi level, averaged over about 0.1 eV, is 0.76 per eV per atom."]}, "run_times": {"this_calculation": ["r²SCAN+D4 single point, 8 runs: from 2 s (2 atoms, 500 k-points, spin-polarised) to 12 s (4 atoms, 1,024 k-points, spin-polarised, light settings) on 4 vCPUs, summing to 50 s.", "r²SCAN+D4 relaxation, 2 runs (2 atoms, 4 steps): 9 s (3,456 k-points) and 13 s (8,788 k-points) on 4 vCPUs.", "r²SCAN+D4 single point with band energies (2 atoms, 13×13×13 k-mesh, bands at 288 k-points): 2 s on 4 vCPUs (AMD EPYC).", "Together these used 4.9 vCPU-minutes."]}}